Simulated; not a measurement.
{"material": "amorphous SiO₂/largely crystalline HfO₂ with an oxide layer of 50% W and 50% Zr, at 10.9×10¹⁴ cations/cm²", "family": "thinner and thicker dipole layers between amorphous silica and largely crystalline hafnia", "design": {"dopant": "Zr", "codopant": "W", "share": 50, "cations": 12}, "added_cations_1e14_per_cm2": {"W": 5.44, "Zr": 5.44}, "method": "Learned potentials made this structure. NEP89 quenched the two films, and PET-MAD relaxed them, and then, with every mass set to 25 u, melted the middle of the stack at 5000 K, held it at 3200 K for 4.5 ps, cooled it to 1400 K in 9 ps and then to 100 K, and relaxed it. r²SCAN at 500 eV (PAW, Γ point, dipole correction) then relaxed it for up to 12 steps, towards 0.12 eV/Å. Atoms tagged 0 stayed where the potentials put them, and those tagged 2 moved as one body. The undoped stacks' and crystalline oxides' values were calculated beforehand in the DFT code, with the same PAW files. A threshold shift is the vacuum step of a blank, which is the same stack with a layer of HfO₂, less this stack's. The blank's layer has as many cations as this one. What HSE06 adds to the blank is taken from a blank with eight. No cell was tested for whether bonds still join the silica to the hafnia.", "check_against_measurements": "At this dose the method failed its check. With La, Al and Y, mean shifts from the blank were 0.37 V off, where predicting no shift gives 0.29, though the three came out in the measured order. From the stack with no layer, which wasn't the check's zero, they were 0.20 V off. The measured values were interpolated or scaled from other doses, and the other elements and quantities are unchecked at this one. No measured shift was compared for W. No measured shift was compared for Zr.", "limits": "There is no silicon channel, gate metal or fixed charge, and the layer was put at the interface by hand. The potentials have no explicit long-range electrostatics. PET-MAD's energies favour large dipoles more than r²SCAN's do, so it probably exaggerates differences between layers. The slab's free faces can set its gap. The melt's height is fixed by an assumed volume for each oxide, which the added thickness mostly repeats.", "note": "This is one small glass. Its step scatters from glass to glass by 0.6 to 1.2 V, depending on the layer, so only the mean of many is a prediction. A state's shares are as the DFT code divides it among the atoms, and another division would give other shares.", "zero_of_the_shifts": "The blank only adds HfO₂ to HfO₂, which should shift nothing, yet its vacuum step lies 0.41 ± 0.05 V from that of the stack with no layer, for an unknown cause. So the zero of these shifts is unsure by about that much, and those from the blank were mostly more negative than the measured ones. This layer's mean shift is negative from the blank and positive from the stack with no layer, so the calculation doesn't show which way it moves a threshold.", "threshold_shift_of_all_cells_V": {"mean": -0.16, "standard_error": 0.068, "cells": 128, "mean_from_the_stack_with_no_layer": 0.25}, "r2SCAN": {"vacuum_step_hafnia_less_silica_eV": -0.833, "slab_gap_eV": 2.962, "highest_filled_state_shares": {"O": 0.96, "Si": 0.0, "Hf": 0.04, "Zr": 0.01, "W": 0.0}, "lowest_empty_state_shares": {"O": 0.37, "Si": 0.0, "Hf": 0.05, "Zr": 0.0, "W": 0.57}, "threshold_shift_V": -0.605, "largest_force_left_eV_per_angstrom": 0.498, "dopants": {"W": {"effective_coordination_number": 4.93, "oxygen_bond_angstrom": 1.86, "share_of_its_oxygens_on_Si": 0.1, "share_of_its_oxygens_on_Hf": 0.74}, "Zr": {"effective_coordination_number": 5.24, "oxygen_bond_angstrom": 2.087, "share_of_its_oxygens_on_Si": 0.14, "share_of_its_oxygens_on_Hf": 0.68}}, "Si_O_Si_bridges": 45, "oxygens_on_one_Si": 6, "O_O_bonds": 0}, "structure_from_the_learned_potentials": {"cell_angstrom": [10.5, 10.5, 32.0], "elements": "O Si Si O O Si Si O O Si O O O O O O Si Si O O O O O Si O O O O O Si O O Si Si Si O O O O O Si O Si O O Si O Si O O O O O O Si Si Si O Si O Si O O O O O Si Si Si O O O O O Hf O O O O O Hf O Hf O Hf O O O O Hf O O O O O Hf O Hf Hf O Hf O O Hf Hf O O O O Hf O O Hf O O Hf Hf O Hf Hf O Hf Hf O O O Hf O O O O Hf O Hf O O Hf Hf O O O O O O O O Zr O O O O Zr O O O O W O O O Zr O O Zr O O W O O W O W W O Zr O W O O O O Zr O O O O", "tags": "100010010110110111110011000011111010011100101100100110011100101100100111222212212121221211222221122221211212112212211212111111212112211222111111111111111111111111111111111111111111111111", "positions_angstrom": [[1.703, 2.859, 10.827], [0.858, 0.258, 6.742], [0.683, 7.931, 6.394], [0.767, 7.976, 8.025], [9.04, 4.88, 16.061], [5.648, 7.048, 6.649], [1.409, 3.101, 6.807], [3.701, 8.246, 12.098], [6.904, 7.275, 5.597], [3.05, 0.92, 13.203], [8.7, 0.015, 11.518], [8.52, 2.298, 8.27], [6.617, 5.723, 15.457], [4.926, 4.924, 19.276], [2.857, 6.079, 8.114], [2.073, 10.127, 12.792], [1.653, 5.827, 12.326], [7.27, 1.904, 14.722], [8.678, 7.936, 11.276], [1.778, 8.891, 10.435], [10.346, 3.455, 6.549], [1.143, 9.414, 5.86], [2.186, 2.308, 13.23], [8.588, 9.327, 10.458], [4.306, 6.373, 5.993], [8.108, 4.556, 7.048], [7.948, 8.412, 7.681], [8.141, 2.042, 5.797], [7.132, 9.398, 9.682], [7.426, 2.484, 9.553], [7.416, 5.935, 12.54], [2.168, 5.895, 10.78], [4.735, 8.209, 10.854], [8.178, 8.204, 6.061], [4.736, 0.832, 10.476], [1.36, 10.481, 8.265], [1.685, 6.778, 5.866], [3.627, 1.561, 9.546], [4.263, 1.003, 12.042], [1.268, 7.417, 12.614], [8.206, 0.493, 6.35], [6.148, 6.028, 7.797], [8.825, 1.522, 12.037], [6.993, 0.261, 7.445], [0.603, 4.563, 12.44], [2.126, 8.695, 12.028], [1.627, 2.932, 8.394], [8.802, 3.104, 6.873], [9.875, 9.484, 9.533], [5.395, 8.51, 7.378], [6.852, 3.969, 9.299], [8.333, 2.526, 10.882], [4.383, 6.955, 9.891], [9.749, 0.4, 6.864], [2.838, 5.842, 6.52], [2.704, 2.886, 9.594], [7.56, 6.767, 11.177], [6.131, 7.71, 11.552], [6.639, 9.308, 8.114], [1.596, 1.596, 6.174], [1.055, 2.982, 12.28], [2.412, 4.269, 6.234], [4.708, 9.698, 10.157], [6.171, 1.48, 9.973], [9.667, 7.594, 5.871], [8.064, 9.692, 5.356], [3.295, 5.772, 9.626], [0.899, 9.18, 9.116], [7.376, 5.182, 8.366], [7.838, 6.148, 9.674], [6.651, 3.409, 14.548], [3.7, 4.19, 9.636], [4.612, 6.607, 24.833], [4.282, 8.357, 26.644], [3.133, 10.107, 26.218], [7.091, 4.857, 26.598], [6.207, 1.346, 22.877], [9.535, 8.36, 26.641], [7.133, 10.11, 24.638], [8.527, 5.137, 22.696], [0.47, 1.357, 25.112], [8.399, 7.028, 20.672], [5.726, 4.856, 25.12], [0.39, 6.625, 21.177], [3.136, 3.107, 26.216], [1.838, 4.862, 26.594], [7.149, 4.795, 17.906], [7.139, 6.601, 24.636], [5.964, 4.915, 23.002], [9.938, 8.438, 21.336], [4.609, 3.107, 24.825], [4.608, 10.11, 24.834], [9.86, 6.611, 24.828], [1.837, 1.357, 26.584], [9.534, 4.862, 26.644], [2.304, 9.909, 22.484], [3.162, 8.179, 22.297], [8.389, 6.608, 26.221], [5.724, 1.359, 25.123], [9.532, 1.353, 26.64], [8.388, 3.108, 26.226], [5.866, 3.012, 21.173], [1.884, 3.111, 24.632], [2.032, 3.213, 22.511], [7.126, 9.924, 22.53], [7.14, 3.108, 24.64], [1.526, 6.715, 18.385], [9.86, 3.111, 24.836], [3.584, 1.152, 22.838], [7.221, 6.736, 22.513], [9.854, 10.107, 24.823], [7.093, 8.357, 26.59], [9.279, 1.443, 17.534], [1.884, 10.104, 24.631], [1.888, 6.607, 24.632], [6.39, 3.173, 19.079], [7.385, 3.442, 22.528], [4.278, 1.362, 26.644], [10.112, 6.152, 17.283], [3.136, 6.606, 26.219], [0.692, 4.712, 22.856], [4.556, 9.644, 19.18], [4.634, 4.872, 21.351], [0.823, 9.977, 21.166], [7.574, 4.513, 20.398], [0.718, 8.34, 23.028], [0.475, 4.861, 25.117], [5.846, 6.553, 21.032], [1.841, 8.359, 26.588], [0.85, 1.47, 22.867], [8.25, 10.287, 17.243], [8.387, 10.107, 26.22], [7.09, 1.362, 26.599], [1.993, 6.564, 22.475], [8.493, 8.355, 22.782], [4.28, 4.853, 26.639], [0.474, 8.361, 25.113], [5.722, 8.358, 25.12], [5.984, 8.358, 23.056], [3.37, 0.109, 20.672], [8.723, 10.389, 21.325], [8.297, 7.22, 17.57], [9.056, 2.772, 21.759], [0.348, 0.17, 16.85], [7.943, 1.472, 13.363], [0.364, 7.977, 16.55], [4.588, 1.411, 16.331], [9.825, 5.227, 18.976], [5.755, 10.195, 21.01], [3.258, 4.878, 22.891], [0.892, 3.184, 20.595], [7.074, 6.414, 19.298], [3.514, 2.937, 21.109], [2.806, 1.767, 17.819], [5.077, 1.492, 19.426], [10.285, 2.019, 12.455], [1.525, 2.711, 18.607], [5.126, 10.185, 17.325], [6.225, 8.305, 18.777], [3.62, 3.701, 15.547], [7.041, 8.863, 16.96], [8.076, 2.156, 18.903], [2.347, 4.283, 18.617], [9.747, 4.858, 20.96], [0.255, 1.253, 19.147], [3.589, 0.789, 14.711], [3.099, 5.349, 15.311], [2.713, 5.319, 13.428], [3.787, 5.99, 17.029], [0.814, 9.22, 17.769], [5.914, 2.915, 17.032], [3.169, 6.14, 18.784], [4.733, 1.354, 21.373], [3.87, 7.712, 19.242], [10.212, 1.248, 21.111], [4.365, 6.645, 14.63], [7.332, 4.267, 16.133], [8.357, 2.355, 15.912], [10.247, 8.845, 19.151], [1.42, 5.533, 15.897], [6.208, 0.856, 15.243], [6.146, 6.974, 13.885], [2.521, 9.508, 18.207], [0.324, 3.014, 17.339], [2.908, 5.808, 20.676], [6.826, 8.376, 14.994]]}, "structure_after_r2SCAN": {"cell_angstrom": [10.5, 10.5, 32.0], "elements": "O Si Si O O Si Si O O Si O O O O O O Si Si O O O O O Si O O O O O Si O O Si Si Si O O O O O Si O Si O O Si O Si O O O O O O Si Si Si O Si O Si O O O O O Si Si Si O O O O O Hf O O O O O Hf O Hf O Hf O O O O Hf O O O O O Hf O Hf Hf O Hf O O Hf Hf O O O O Hf O O Hf O O Hf Hf O Hf Hf O Hf Hf O O O Hf O O O O Hf O Hf O O Hf Hf O O O O O O O O Zr O O O O Zr O O O O W O O O Zr O O Zr O O W O O W O W W O Zr O W O O O O Zr O O O O", "tags": "100010010110110111110011000011111010011100101100100110011100101100100111222212212121221211222221122221211212112212211212111111212112211222111111111111111111111111111111111111111111111111", "positions_angstrom": [[2.309, 2.976, 10.879], [0.858, 0.258, 6.742], [0.683, 7.931, 6.394], [0.767, 7.976, 8.025], [9.541, 5.134, 15.734], [5.648, 7.048, 6.649], [1.409, 3.101, 6.807], [3.796, 8.179, 11.969], [6.904, 7.275, 5.597], [3.173, 0.804, 13.17], [8.623, 0.029, 11.479], [8.52, 2.298, 8.27], [6.988, 5.933, 15.381], [5.491, 5.062, 18.974], [2.857, 6.079, 8.114], [2.209, 9.975, 12.849], [1.843, 5.686, 12.247], [7.807, 2.13, 14.57], [8.799, 7.952, 11.182], [1.756, 8.856, 10.443], [10.346, 3.455, 6.549], [1.143, 9.414, 5.86], [2.202, 2.122, 13.264], [8.614, 9.352, 10.408], [4.306, 6.373, 5.993], [8.108, 4.556, 7.048], [7.948, 8.412, 7.681], [8.141, 2.042, 5.797], [7.153, 9.386, 9.666], [7.436, 2.491, 9.55], [7.654, 5.935, 12.429], [2.337, 5.776, 10.699], [4.842, 8.15, 10.756], [8.178, 8.204, 6.061], [4.769, 0.773, 10.351], [1.36, 10.481, 8.265], [1.685, 6.778, 5.866], [3.736, 1.484, 9.31], [4.255, 0.93, 11.892], [1.429, 7.26, 12.573], [8.206, 0.493, 6.35], [6.148, 6.028, 7.797], [9.079, 1.516, 11.848], [6.993, 0.261, 7.445], [0.782, 4.423, 12.378], [2.217, 8.592, 12.0], [1.627, 2.932, 8.394], [8.802, 3.104, 6.873], [9.886, 9.578, 9.489], [5.395, 8.51, 7.378], [6.852, 3.969, 9.299], [8.32, 2.563, 10.887], [4.534, 6.878, 9.811], [9.749, 0.4, 6.864], [2.838, 5.842, 6.52], [2.903, 2.868, 9.419], [7.708, 6.768, 11.074], [6.26, 7.675, 11.444], [6.639, 9.308, 8.114], [1.596, 1.596, 6.174], [1.315, 2.878, 12.131], [2.412, 4.269, 6.234], [4.764, 9.634, 10.03], [6.211, 1.452, 9.935], [9.667, 7.594, 5.871], [8.064, 9.692, 5.356], [3.446, 5.702, 9.54], [0.899, 9.18, 9.116], [7.376, 5.182, 8.366], [7.962, 6.14, 9.587], [7.28, 3.652, 14.283], [3.918, 4.154, 9.33], [5.273, 6.818, 24.541], [4.943, 8.567, 26.352], [3.795, 10.318, 25.926], [7.752, 5.068, 26.306], [6.828, 1.549, 22.594], [10.196, 8.57, 26.349], [7.795, 10.321, 24.346], [9.175, 5.342, 22.429], [1.131, 1.568, 24.82], [9.081, 7.184, 20.41], [6.388, 5.067, 24.828], [1.055, 6.832, 20.893], [3.798, 3.317, 25.924], [2.5, 5.073, 26.302], [7.821, 4.91, 17.707], [7.801, 6.812, 24.344], [6.602, 5.122, 22.701], [10.589, 8.64, 21.053], [5.271, 3.318, 24.533], [5.269, 10.32, 24.542], [10.522, 6.821, 24.536], [2.498, 1.568, 26.292], [10.195, 5.073, 26.352], [2.935, 10.11, 22.198], [3.82, 8.389, 22.028], [9.051, 6.818, 25.929], [6.386, 1.57, 24.831], [10.193, 1.564, 26.348], [9.049, 3.319, 25.934], [6.492, 3.192, 20.878], [2.545, 3.322, 24.34], [2.674, 3.411, 22.228], [7.774, 10.123, 22.246], [7.801, 3.318, 24.348], [2.188, 6.968, 18.09], [10.521, 3.322, 24.544], [4.206, 1.364, 22.571], [7.86, 6.932, 22.221], [10.515, 10.318, 24.531], [7.754, 8.567, 26.298], [9.865, 1.557, 17.278], [2.545, 10.315, 24.339], [2.55, 6.817, 24.34], [6.992, 3.29, 18.797], [8.021, 3.646, 22.222], [4.94, 1.572, 26.352], [10.731, 6.298, 16.985], [3.797, 6.817, 25.927], [1.341, 4.923, 22.57], [5.237, 9.832, 18.892], [5.276, 5.063, 21.05], [1.466, 10.188, 20.862], [8.218, 4.678, 20.155], [1.374, 8.556, 22.731], [1.136, 5.072, 24.825], [6.508, 6.725, 20.706], [2.502, 8.57, 26.296], [1.497, 1.666, 22.597], [8.849, 10.452, 16.77], [9.049, 10.317, 25.928], [7.752, 1.572, 26.307], [2.653, 6.78, 22.186], [9.138, 8.546, 22.488], [4.942, 5.064, 26.347], [1.135, 8.571, 24.821], [6.384, 8.569, 24.828], [6.635, 8.559, 22.755], [4.026, 0.269, 20.42], [9.371, 10.571, 21.049], [8.894, 7.379, 17.274], [9.705, 2.967, 21.524], [0.979, 0.258, 16.687], [8.741, 1.615, 13.407], [0.995, 8.091, 16.225], [5.048, 1.577, 16.055], [10.435, 5.426, 18.7], [6.423, 10.411, 20.731], [3.902, 5.083, 22.584], [1.517, 3.37, 20.335], [7.79, 6.593, 19.021], [4.143, 3.127, 20.824], [3.354, 1.965, 17.603], [5.67, 1.644, 19.149], [10.654, 1.829, 11.714], [2.052, 2.913, 18.336], [5.764, 10.381, 17.056], [6.934, 8.544, 18.552], [4.11, 3.625, 15.286], [7.637, 9.009, 16.68], [8.626, 2.203, 18.651], [2.84, 4.501, 18.361], [10.396, 5.08, 20.719], [0.8, 1.481, 18.895], [3.922, 0.739, 14.592], [3.542, 5.28, 15.083], [2.992, 5.167, 13.248], [4.306, 5.974, 16.702], [1.497, 9.275, 17.508], [6.424, 3.13, 16.776], [3.82, 6.296, 18.49], [5.35, 1.536, 21.111], [4.614, 7.842, 18.791], [10.834, 1.446, 20.862], [4.666, 6.611, 14.307], [7.861, 4.489, 15.904], [8.833, 2.564, 15.806], [10.89, 8.962, 18.874], [1.891, 5.508, 15.721], [6.588, 1.172, 14.872], [6.474, 7.058, 13.747], [3.197, 9.645, 17.949], [0.867, 3.154, 17.028], [3.564, 6.064, 20.378], [7.108, 8.545, 14.768]]}, "run_times": ["melt and quench of 2 cells with the learned potential PET-MAD, 64 runs (186 atoms): 4,592 to 6,851 s each on 4 vCPUs (AMD EPYC).", "r²SCAN relaxation, 128 runs (186 atoms): 148 to 1,033 s each on 16 vCPUs (AMD EPYC, Intel Xeon).", "HSE06 single point, 4 runs (186 atoms): 611 to 1,264 s each on 16 vCPUs (AMD EPYC, Intel Xeon)."]}